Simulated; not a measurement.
{"formula": "Li8FeO6", "space_group": "P-1", "property": "Bader charges", "method": {"name": "r²SCAN+U (U = 2.5 eV on Fe), with Bader's analysis of the density", "program": "our DFT code", "known_error": "In our tests on over 100 crystals, our DFT code's and VASP's mean charges of an element differed by 0.01 e in the median, and by about 0.3 e at most, in perchlorates, where our DFT code's match a calculation with all the electrons."}, "notes": ["Sites are numbered by element in the order of the structure's list, and are given only where an element's atoms differ by 0.05 e or more.", "A Bader charge is not an oxidation state: in a salt it's usually smaller, and in an alloy it also counts how the atoms share the space.", "Our own script averages the atoms' charges, and gives any maximum of the density on a bond between two like atoms of a non-metal or metalloid to those atoms.", "The remaining notes are on the crystal's structure and ground state.", "In our tests on oxides, the gap in r²SCAN with a U missed measured ones by 0.5 eV on average, and was about as often too wide as too narrow.", "r²SCAN+U can choose the wrong magnetic order, or give one to a crystal that really has none."], "structure": {"cell": {"a": 5.247, "b": 5.289, "c": 5.734, "alpha": 62.78, "beta": 89.96, "gamma": 63.48}, "sites": [["Li", "2i", 0.1005, 0.4172, 0.341], ["Li", "2i", 0.231, 0.8676, 0.6429], ["Li", "2i", 0.3727, 0.3091, 0.0249], ["Li", "2i", 0.4868, 0.7425, 0.3581], ["Fe", "1a", 0, 0, 0], ["O", "2i", 0.1028, 0.126, 0.2312], ["O", "2i", 0.2175, 0.1543, 0.7642], ["O", "2i", 0.4008, 0.5104, 0.2402]], "relaxed_in": "r²SCAN+U (U = 2.5 eV on Fe)", "starting_structure": "a calculated one from the Alexandria database"}, "values": {"mean_charges_e": {"Li": 0.88, "Fe": 1.91, "O": -1.49}, "charges_of_unlike_sites_e": {"O1": -1.43, "O2": -1.43, "O3": -1.6}, "mean_basin_volumes_Å3": {"Li": 2.8, "Fe": 7.3, "O": 15.4}}, "ground_state": {"method": "r²SCAN+U", "program": "our DFT code", "energy_above_hull_meV_per_atom": 28, "magnetic_order": "antiferromagnetic"}, "run_times": {"this_property": ["Our DFT code, r²SCAN+U single point with Bader charges (30 atoms, 196 k-points, spin-polarised): 72 s on 16 vCPUs (Intel Xeon)."]}}